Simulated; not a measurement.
{"formula": "La2YIn3Te6", "space_group": "C2/m", "property": "refractive index and optical absorption", "method": {"name": "r²SCAN+rVV10 by independent particles, moved to HSE06's gap, without excitons, local fields, phonons or spin–orbit coupling", "program": "dft", "known_error": "In our tests on 54 crystals with direct gaps over 1.2 eV, it missed the refractive index measured below the gap by 3% on average, while Abbe numbers were about a quarter too high, and absorption near the edge was often only half the measured."}, "notes": ["If p, d or f levels of Te form a band edge, spin–orbit coupling mixes them, which can brighten a weak or forbidden transition, though not one that parity forbids. r²SCAN+rVV10 misplaces the f levels of La, so the transitions from or to them are unreliable.", "Coordinates of k are in the reciprocal axes of the conventional cell."], "caution": "Some of these results are doubtful; see the notes after them.", "values": {"refractive_index_at_long_wavelengths": 3.13, "electronic_permittivity": 9.83, "refractive_index_at_589_nm": 3.82, "refractive_index_at_589_nm_by_polarisation": {"along a": 3.72, "along b": 3.73, "perpendicular to the ab plane": 4.0}, "birefringence_at_long_wavelengths": 0.132, "birefringence_at_589_nm": 0.281, "abbe_number": null, "onset_of_direct_absorption_at_1_per_μm_eV": 1.81, "onset_above_band_gap_eV": 1.35, "onset_of_direct_absorption_at_10_per_μm_eV": 2.42, "direct_absorption_at_589_nm_per_μm": 5.6, "efficiency_of_an_ideal_solar_cell_0.5_μm_thick_by_direct_absorption_percent": 3.3}, "structure": {"cell": {"a": 7.831, "b": 13.547, "c": 8.423, "beta": 108.02}, "sites": [["La", "4g", 0, 0.3336, 0], ["Y", "2a", 0, 0, 0], ["In", "2d", 0, 0.5, 0.5], ["In", "4h", 0, 0.1684, 0.5], ["Te", "4i", 0.2449, 0, 0.7694], ["Te", "8j", 0.2364, 0.1609, 0.2265]], "relaxed_in": "r²SCAN+rVV10", "starting_structure": "a calculated one from the Alexandria database"}, "ground_state": {"method": "r²SCAN+rVV10", "program": "dft", "energy_above_hull_meV_per_atom": 84, "magnetic_order": "none"}, "notes_on_the_results": {"notes": ["Every transition is moved up by 0.31 eV, which makes the least direct gap 1.23 eV, as in HSE06. The band gap in HSE06 is 0.47 eV, and without phonons nothing is absorbed between the two.", "The transition across r²SCAN+rVV10's least direct gap, at the zone-boundary point k = (0, 0, 0.5), is weak: its Kane energy 2|p|²/m is 0.01 eV, as a mean over polarisations. The first transition at that point whose mean Kane energy is 1 eV or more lies 1.29 eV higher.", "Direct absorption that is under 1 per μm, but can still matter in a thick piece, begins at the least direct gap of 1.23 eV.", "The polarisations' onsets lie close together: their spread, from where one reaches 1 per μm to where all do, is 0.06 eV.", "Up to 8 eV, the mean ε₂, smoothed by 0.1 eV, has a peak of 18 at 4.0 eV.", "Light of 589 nm lies above the direct gap, so the index there is the real part of a complex one, which we haven't tested and which can change fast with the wavelength. The mean index rises by 0.4576 from 656 to 486 nm, for an Abbe number of 6.2, which doesn't count, since the crystal absorbs at or near those wavelengths.", "Sunlight (AM1.5G) offers 66.8 mA/cm² above the band gap of 0.47 eV, of which a film 500 nm thick on a mirror, with no reflection at its front, absorbs 20.0 by direct transitions. With only the radiative loss of a perfect absorber with that gap, a film's efficiency would be 3.3%. With so indirect a gap a real film also absorbs with a phonon's help, as silicon does, and could be far more efficient.", "Spin–orbit coupling, which is left out, narrows the least direct gap by 0.07 eV, and may move the onsets by as much.", "The onsets share the error of HSE06's gap. In our tests on 27 semiconductors to which it gave under 1 eV, HSE06 missed the measured gap by 0.2 eV on average.", "The remaining notes are on the crystal's structure and ground state.", "In r²SCAN+rVV10, a gap as narrow as this crystal's is often half the real one, or less."]}, "run_times": {"this_property": ["HSE06 single point with band energies (12 atoms, 36 k-points, bands at 4 k-points): 28 s on 32 vCPUs (AMD EPYC).", "r²SCAN+rVV10 single point with independent-particle optics (12 atoms, 84 k-points, 186 bands, k·p interpolation between the k-points): 67 s on 16 vCPUs (AMD EPYC).", "r²SCAN+rVV10 single point with independent-particle optics (12 atoms, 84 k-points, 1 k-point for the optics, 50 empty bands): 23 s on 16 vCPUs (AMD EPYC).", "Together these used 39 vCPU-minutes."]}}